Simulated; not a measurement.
{"material": "amorphous SiO₂/largely crystalline HfO₂ with an oxide layer of C, at 3.6×10¹⁴ cations/cm²", "family": "thinner and thicker dipole layers between amorphous silica and largely crystalline hafnia", "design": {"dopant": "C", "codopant": null, "share": 50, "cations": 4}, "added_cations_1e14_per_cm2": {"C": 3.63}, "method": "Learned potentials made this structure. NEP89 quenched the two films, and PET-MAD relaxed them, and then, with every mass set to 25 u, melted the middle of the stack at 5000 K, held it at 3200 K for 4.5 ps, cooled it to 1400 K in 9 ps and then to 100 K, and relaxed it. r²SCAN at 500 eV (PAW, Γ point, dipole correction) then relaxed it for up to 12 steps, towards 0.12 eV/Å. Atoms tagged 0 stayed where the potentials put them, and those tagged 2 moved as one body. The undoped stacks' and crystalline oxides' values were calculated beforehand in the DFT code, with the same PAW files. A threshold shift is the vacuum step of a blank, which is the same stack with a layer of HfO₂, less this stack's. In trials with C alone, at eight cations a cell, no chain of bonds joined the silica to the hafnia in 12 of 16 cells. The shift of such a cell is that of two separate faces with the oxide between them, and not of a bonded gate stack. About half of the carbon was free CO₂. The blank's layer has as many cations as this one. What HSE06 adds to the blank is taken from a blank with eight. No cell was tested for whether bonds still join the silica to the hafnia.", "check_against_measurements": "At this dose the method failed its check. With La, Al and Y, mean shifts from the blank were 0.165 V off, where predicting no shift gives 0.166, though the three came out in the measured order. From the stack with no layer, which wasn't the check's zero, they were 0.05 V off. The measured values were interpolated or scaled from other doses, and the other elements and quantities are unchecked at this one. No measured shift was compared for C.", "limits": "There is no silicon channel, gate metal or fixed charge, and the layer was put at the interface by hand. The potentials have no explicit long-range electrostatics. PET-MAD's energies favour large dipoles more than r²SCAN's do, so it probably exaggerates differences between layers. The slab's free faces can set its gap. The melt's height is fixed by an assumed volume for each oxide, which the added thickness mostly repeats.", "note": "This is one small glass. Its step scatters from glass to glass by 0.6 to 1.2 V, depending on the layer, so only the mean of many is a prediction. A state's shares are as the DFT code divides it among the atoms, and another division would give other shares.", "zero_of_the_shifts": "The blank only adds HfO₂ to HfO₂, which should shift nothing, yet its vacuum step lies 0.21 ± 0.05 V from that of the stack with no layer, for an unknown cause. So the zero of these shifts is unsure by about that much, and those from the blank were mostly more negative than the measured ones.", "r2SCAN": {"vacuum_step_hafnia_less_silica_eV": -1.925, "slab_gap_eV": 3.944, "highest_filled_state_shares": {"O": 0.95, "Si": 0.01, "Hf": 0.01, "C": 0.03}, "lowest_empty_state_shares": {"O": 0.39, "Si": 0.0, "Hf": 0.61, "C": 0.0}, "threshold_shift_V": 0.514, "largest_force_left_eV_per_angstrom": 0.236, "dopants": {"C": {"effective_coordination_number": 2.19, "oxygen_bond_angstrom": 1.189, "share_of_its_oxygens_on_Si": 0.11, "share_of_its_oxygens_on_Hf": 0.33}}, "Si_O_Si_bridges": 45, "oxygens_on_one_Si": 6, "O_O_bonds": 0}, "structure_from_the_learned_potentials": {"cell_angstrom": [10.5, 10.5, 29.0], "elements": "O Si O Si O O Si Si O Si O Si O O O O Si O O O O Si Si O O O Si O O O O O Si O O O O Si O O O O Si O O Si Si Si O O O Si O O Si O O O O O O Si Si O O O O O Si Si Si Si O Hf O O Hf O O O Hf Hf O O O Hf O Hf O Hf O O Hf O O O O Hf O O O O O Hf Hf O O Hf Hf O O Hf Hf O Hf O O Hf O O O O O O O O Hf O Hf O Hf O O O O O O Hf O O O Hf Hf Hf O C C C O O O C O O O O", "tags": "001110000111110001010111100110010101011101101011111100110110000000000011112222222112121111212222121111112121222222222121111222211122121211112111111111111111", "positions_angstrom": [[10.264, 2.8, 5.69], [2.263, 7.018, 7.234], [4.021, 5.461, 12.766], [7.332, 0.343, 12.518], [4.042, 7.454, 11.064], [3.798, 2.827, 8.479], [10.419, 5.594, 7.73], [8.931, 3.667, 6.199], [3.517, 6.931, 6.231], [4.696, 6.91, 12.46], [5.975, 2.162, 9.825], [4.334, 2.438, 9.953], [7.826, 4.44, 11.933], [3.096, 2.117, 14.529], [2.628, 7.058, 8.815], [5.298, 7.05, 8.055], [6.586, 6.3, 8.647], [8.957, 0.083, 12.679], [7.691, 7.498, 8.712], [8.669, 6.67, 10.934], [1.378, 5.684, 7.051], [10.282, 1.039, 12.409], [6.193, 10.238, 15.419], [8.783, 2.619, 10.061], [0.532, 0.352, 11.145], [4.754, 1.205, 6.538], [3.985, 2.627, 6.875], [6.631, 10.293, 11.115], [0.895, 1.302, 13.554], [5.816, 10.239, 8.508], [1.142, 0.468, 6.32], [9.124, 1.366, 15.32], [9.658, 3.0, 8.76], [5.428, 1.179, 15.594], [2.437, 2.69, 6.326], [1.902, 3.786, 12.877], [10.167, 6.987, 8.506], [7.318, 5.879, 11.396], [3.748, 3.493, 11.011], [6.571, 10.211, 13.801], [7.506, 3.908, 5.412], [1.535, 8.348, 10.796], [5.722, 0.51, 9.959], [3.308, 9.922, 7.63], [9.741, 2.575, 12.307], [5.055, 7.336, 6.468], [0.581, 9.53, 10.205], [9.05, 7.523, 9.586], [6.38, 5.636, 10.095], [7.231, 1.966, 12.31], [9.557, 8.959, 10.086], [2.929, 4.585, 11.922], [1.452, 8.335, 6.726], [1.031, 9.946, 8.727], [2.568, 7.144, 10.42], [4.116, 0.823, 10.323], [5.306, 8.948, 6.244], [2.134, 5.669, 10.99], [6.328, 6.691, 12.413], [5.923, 6.235, 5.602], [10.247, 4.506, 8.912], [1.723, 9.815, 7.305], [6.281, 4.722, 6.174], [6.855, 5.044, 7.663], [4.933, 3.802, 6.246], [8.547, 2.899, 7.581], [9.44, 5.187, 6.508], [0.447, 2.175, 8.175], [0.943, 2.064, 6.605], [4.836, 10.209, 7.203], [1.665, 2.686, 14.059], [8.332, 2.942, 11.601], [9.452, 5.599, 17.757], [0.641, 9.294, 18.23], [0.749, 6.357, 23.524], [0.743, 8.798, 23.586], [9.498, 2.41, 23.163], [2.494, 6.406, 21.565], [4.244, 6.355, 23.523], [2.495, 1.158, 21.581], [2.494, 7.652, 23.155], [2.642, 1.214, 19.304], [0.692, 5.197, 19.989], [9.495, 9.131, 21.772], [6.408, 8.161, 18.706], [5.997, 2.41, 23.163], [4.212, 10.306, 19.92], [5.971, 1.547, 19.594], [7.726, 3.877, 15.808], [2.495, 6.018, 19.326], [5.992, 6.41, 21.565], [9.578, 0.229, 18.005], [0.748, 4.993, 22.047], [2.495, 3.876, 21.766], [7.746, 8.798, 23.588], [0.746, 3.555, 23.582], [7.813, 0.147, 19.956], [9.495, 7.654, 23.156], [4.232, 2.387, 19.398], [3.996, 7.324, 18.692], [7.534, 9.772, 16.193], [7.636, 2.694, 19.341], [4.244, 5.161, 19.979], [9.759, 6.53, 19.444], [4.245, 10.245, 22.064], [0.825, 10.394, 19.874], [9.498, 6.406, 21.569], [1.095, 3.361, 17.335], [7.747, 10.246, 22.066], [5.997, 3.881, 21.768], [7.747, 1.113, 23.54], [2.496, 2.408, 23.164], [0.745, 10.245, 22.064], [9.499, 3.876, 21.764], [7.749, 4.992, 22.045], [0.749, 1.111, 23.54], [4.244, 8.797, 23.584], [9.566, 1.616, 19.42], [4.247, 1.111, 23.539], [2.206, 7.793, 13.796], [2.129, 4.952, 17.735], [3.106, 9.745, 14.383], [2.484, 1.852, 17.256], [5.997, 9.135, 21.776], [7.749, 3.555, 23.578], [5.996, 1.162, 21.581], [5.995, 7.653, 23.155], [2.638, 9.925, 17.786], [7.78, 9.603, 18.173], [0.987, 2.403, 19.337], [4.245, 4.992, 22.047], [2.494, 9.131, 21.773], [7.827, 5.489, 19.834], [9.496, 1.157, 21.583], [1.125, 7.594, 19.154], [7.744, 6.358, 23.518], [5.917, 4.101, 14.382], [3.515, 0.694, 15.763], [10.012, 7.049, 14.59], [5.992, 0.257, 18.117], [4.245, 3.554, 23.58], [8.023, 4.296, 18.063], [4.582, 9.17, 18.205], [5.804, 6.271, 19.31], [9.287, 8.29, 18.545], [3.161, 8.528, 13.932], [6.803, 3.986, 15.09], [0.182, 7.427, 15.439], [9.61, 2.951, 17.805], [4.944, 9.357, 16.169], [0.291, 10.328, 15.802], [9.941, 0.599, 15.561], [4.425, 8.1, 13.586], [0.903, 3.306, 15.349], [6.228, 5.117, 17.801], [0.803, 7.801, 16.361]]}, "structure_after_r2SCAN": {"cell_angstrom": [10.5, 10.5, 29.0], "elements": "O Si O Si O O Si Si O Si O Si O O O O Si O O O O Si Si O O O Si O O O O O Si O O O O Si O O O O Si O O Si Si Si O O O Si O O Si O O O O O O Si Si O O O O O Si Si Si Si O Hf O O Hf O O O Hf Hf O O O Hf O Hf O Hf O O Hf O O O O Hf O O O O O Hf Hf O O Hf Hf O O Hf Hf O Hf O O Hf O O O O O O O O Hf O Hf O Hf O O O O O O Hf O O O Hf Hf Hf O C C C O O O C O O O O", "tags": "001110000111110001010111100110010101011101101011111100110110000000000011112222222112121111212222121111112121222222222121111222211122121211112111111111111111", "positions_angstrom": [[10.264, 2.8, 5.69], [2.263, 7.018, 7.234], [4.208, 5.46, 12.753], [7.569, 0.318, 12.411], [4.142, 7.45, 11.022], [3.798, 2.827, 8.479], [10.419, 5.594, 7.73], [8.931, 3.667, 6.199], [3.517, 6.931, 6.231], [4.85, 6.905, 12.393], [6.087, 2.184, 9.709], [4.46, 2.466, 9.909], [7.942, 4.431, 11.945], [3.51, 1.875, 14.338], [2.628, 7.058, 8.815], [5.298, 7.05, 8.055], [6.586, 6.3, 8.647], [9.188, 0.107, 12.582], [7.691, 7.498, 8.712], [8.755, 6.642, 10.896], [1.378, 5.684, 7.051], [10.501, 1.078, 12.345], [6.729, 10.052, 15.293], [8.854, 2.587, 10.087], [0.691, 0.379, 11.065], [4.754, 1.205, 6.538], [3.985, 2.627, 6.875], [6.822, 10.338, 11.015], [1.18, 1.257, 13.437], [5.816, 10.239, 8.508], [1.142, 0.468, 6.32], [9.681, 1.065, 15.242], [9.658, 3.0, 8.76], [5.994, 1.012, 15.554], [2.437, 2.69, 6.326], [2.202, 3.694, 12.854], [10.167, 6.987, 8.506], [7.423, 5.851, 11.371], [3.975, 3.575, 10.949], [6.888, 10.052, 13.658], [7.506, 3.908, 5.412], [1.591, 8.333, 10.794], [5.832, 0.547, 9.926], [3.308, 9.922, 7.63], [9.927, 2.607, 12.303], [5.055, 7.336, 6.468], [0.634, 9.512, 10.203], [9.067, 7.541, 9.57], [6.448, 5.61, 10.094], [7.407, 1.947, 12.338], [9.598, 8.96, 10.106], [3.129, 4.592, 11.895], [1.452, 8.335, 6.726], [1.031, 9.946, 8.727], [2.64, 7.143, 10.423], [4.258, 0.877, 10.38], [5.306, 8.948, 6.244], [2.257, 5.664, 11.023], [6.475, 6.715, 12.374], [5.923, 6.235, 5.602], [10.247, 4.506, 8.912], [1.723, 9.815, 7.305], [6.281, 4.722, 6.174], [6.855, 5.044, 7.663], [4.933, 3.802, 6.246], [8.547, 2.899, 7.581], [9.44, 5.187, 6.508], [0.447, 2.175, 8.175], [0.943, 2.064, 6.605], [4.836, 10.209, 7.203], [2.074, 2.529, 13.98], [8.488, 2.947, 11.634], [10.402, 5.044, 17.608], [1.396, 8.958, 18.036], [1.564, 6.038, 23.316], [1.559, 8.48, 23.378], [10.313, 2.092, 22.955], [3.309, 6.087, 21.357], [5.059, 6.037, 23.314], [3.31, 0.839, 21.373], [3.31, 7.333, 22.946], [3.331, 0.955, 19.117], [1.522, 4.869, 19.787], [10.31, 8.812, 21.564], [7.159, 7.881, 18.481], [6.812, 2.092, 22.955], [5.009, 10.034, 19.722], [6.68, 1.2, 19.391], [8.058, 3.235, 15.783], [3.317, 5.74, 19.126], [6.807, 6.091, 21.357], [10.356, -0.147, 17.801], [1.563, 4.674, 21.839], [3.31, 3.557, 21.558], [8.561, 8.48, 23.38], [1.561, 3.236, 23.374], [8.613, -0.212, 19.726], [10.31, 7.335, 22.948], [4.97, 2.078, 19.161], [4.78, 7.048, 18.492], [8.109, 9.502, 15.953], [8.327, 2.385, 19.198], [5.063, 4.868, 19.768], [10.57, 6.171, 19.227], [5.061, 9.926, 21.856], [1.59, 10.07, 19.683], [10.313, 6.087, 21.361], [1.675, 3.228, 17.284], [8.562, 9.928, 21.858], [6.812, 3.562, 21.56], [8.562, 0.794, 23.332], [3.311, 2.089, 22.956], [1.561, 9.926, 21.856], [10.314, 3.558, 21.556], [8.564, 4.674, 21.837], [1.564, 0.792, 23.332], [5.059, 8.478, 23.376], [10.277, 1.24, 19.232], [5.062, 0.792, 23.331], [2.401, 7.78, 13.537], [2.926, 4.722, 17.536], [3.294, 9.562, 14.534], [3.074, 1.68, 17.121], [6.812, 8.816, 21.568], [8.564, 3.236, 23.37], [6.811, 0.843, 21.373], [6.81, 7.334, 22.946], [3.353, 9.728, 17.63], [8.547, 9.261, 17.901], [1.663, 2.118, 19.221], [5.06, 4.673, 21.839], [3.31, 8.812, 21.565], [8.642, 5.176, 19.612], [10.312, 0.838, 21.375], [1.885, 7.291, 19.005], [8.559, 6.039, 23.31], [6.106, 3.913, 14.719], [4.048, 0.57, 15.658], [10.837, 6.293, 14.747], [6.776, -0.071, 17.914], [5.06, 3.235, 23.372], [8.764, 3.922, 17.89], [5.312, 8.905, 18.004], [6.602, 6.006, 19.103], [10.044, 7.872, 18.222], [3.36, 8.458, 13.868], [7.051, 3.57, 15.262], [1.035, 6.87, 15.448], [10.245, 2.506, 17.629], [5.508, 9.149, 15.986], [0.67, 9.79, 15.449], [10.413, 0.18, 15.349], [4.621, 8.074, 13.542], [1.44, 3.142, 15.335], [7.046, 4.902, 17.583], [1.714, 7.43, 16.231]]}, "run_times": ["melt and quench of 2 cells with the learned potential PET-MAD, 64 runs (156 atoms): 2,138 to 4,787 s each on 4 vCPUs (AMD EPYC, Intel Xeon).", "r²SCAN relaxation, 121 runs (156 atoms): 128 to 679 s each on 16 vCPUs (AMD EPYC, Intel Xeon).", "HSE06 single point, 3 runs (156 atoms): 426 to 552 s each on 16 vCPUs (AMD EPYC)."]}